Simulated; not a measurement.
{"fragment": "CH3CHCH2", "formula": "C3H6", "face": "PtSi(011)", "about": "Part of a network of reactions for the thermal atomic layer deposition of PtSi on itself. The slab was cut from the crystal at rev-vdW-DF2's lattice (a = 5.657, b = 3.626, c = 5.967 Å), and is 8.2 Å thick, with its lowest 50% of atoms held and Si outermost. In rev-vdW-DF2 it had the lowest surface energy of 37 endings of 9 low-index faces that aren't polar, each in its smallest cell, at chemical potentials midway between those of the film's equilibria with its two neighbouring solids. In rev-vdW-DF2's tests of this slab with Cl, CO and an adatom, a finer k-mesh than the energies' moved an energy of adsorption by up to 0.02 eV (1.4%), and more held layers by 0.11 eV (9.7%), where the percentages are of those energies' mean size.", "method": "Plane-wave PAW DFT. rev-vdW-DF2 made the structures and vibrations, from starts that learned potentials proposed, and r²SCAN+rVV10, optB88-vdW and RPBE are single points on those structures. optB88-vdW is close kin to rev-vdW-DF2, so their agreement shows little, and RPBE has no dispersion, so it binds large fragments too weakly. A star marks what is adsorbed. Each fragment is alone in its cell on a clean face, where a film that grows is crowded and rough. Energies are electronic, with no zero-point energy unless they say so. The slab is Pt48Si48, with its lowest 48 atoms held, in a cell of 1.58 nm² by 25 Å, with a dipole correction. Its k-mesh is 2×2 shifted for structures and 2×2 shifted for energies, which are extrapolated from a Gaussian smearing of 0.2 eV. Each energy had a search for lower electronic states. rev-vdW-DF2's also tested for a magnet, and the other methods have spin only where it found one. Free molecules and solids were relaxed in rev-vdW-DF2 too, in cells and meshes of their own, and each method has one cutoff for them and the slab. Atoms count as bonded within 1.22 times the sum of their covalent radii plus 0.1 Å, and hollows of different stacking aren't told apart. Wavenumbers are with the slab held still, so by the reduced mass the stretch of a bond to one of its atoms is too low, by up to about half where that atom is much the lighter.", "search": "The learned potential PET-MAD relaxed 112 starts, which were made by docking it at random sites. It then tried 64 changes to the lowest. Another learned potential relaxed 144 more starts. DFT relaxed 4 of the proposed structures.", "known_errors": ["Against 9 binding energies of H, O and small molecules on Ru, Rh and Ir, derived from measurements, the mean absolute error was 0.33 eV (29% of the mean size) in rev-vdW-DF2, 0.49 (43%) in r²SCAN+rVV10, 0.33 (29%) in optB88-vdW and 0.29 (25%) in RPBE. In rev-vdW-DF2, all of them were too strong. RPBE's error is mostly that of NH₃ and two alkanes, which it binds too weakly or not at all. In rev-vdW-DF2, 7 differences between them of over 0.2 eV (0.61 on average) were 25% off, and 100% had the right sign. So rev-vdW-DF2 missed our pass mark (0.2 eV and 25%, with differences under 50% off and 85% right in sign). Trends between faces are barely tested. No measured case had a halogen, a precursor or a large ligand, or was on Mo or a compound.", "A random 75 early fragments were searched again, about three times as hard and from another seed. In rev-vdW-DF2 that found a state over 0.1 eV lower (3% of a mean formation energy) in 6 of them, by at most 0.8 eV. The larger ones among them had had about 50 to 65 starts on PET-MAD, where later ones have 112."], "adsorption_energy_eV": {"reaction": "CH3CHCH2(g) → CH3CHCH2*", "rev-vdW-DF2": -1.72, "r²SCAN+rVV10": -2.05, "optB88-vdW": -1.71, "RPBE": -1.1, "range": "0.95 eV, 58% of their mean size (0.34 eV without RPBE)", "signs": "agree"}, "formation_energy_eV": {"reaction": "3 CH4(g) → CH3CHCH2* + 3 H2(g)", "rev-vdW-DF2": 1.11, "r²SCAN+rVV10": 1.11, "optB88-vdW": 1.09, "RPBE": 1.94, "range": "0.85 eV, 65% of their mean size (0.02 eV without RPBE)", "signs": "agree"}, "desorption": {"about": "Whole, by detailed balance with an ideal gas, assuming that every collision sticks with no barrier, on 15 sites a nm². It may react sooner. The adsorbate's atoms vibrate harmonically on a rigid slab, with imaginary modes and those under 50 cm⁻¹ raised to that, which understates the entropy of what is loosely bound.", "°C": [200, 300, 400], "rev-vdW-DF2_zero_point_change_on_adsorbing_eV": 0.06, "free_energy_of_adsorption_at_10_Pa_eV": {"rev-vdW-DF2": [-0.36, -0.08, 0.19], "r²SCAN+rVV10": [-0.69, -0.41, -0.14], "optB88-vdW": [-0.34, -0.07, 0.2], "RPBE": [0.27, 0.55, 0.82]}, "log10_rate_constant_per_s": {"rev-vdW-DF2": [0.3, 3.3, 5.4], "r²SCAN+rVV10": [-3.2, 0.4, 3.0], "optB88-vdW": [0.4, 3.5, 5.6], "RPBE": [7.0, 8.9, 10.1], "range": [10.2, 8.5, 7.1], "range_without_RPBE": [3.6, 3.1, 2.6]}}, "in_rev-vdW-DF2": {"bonded": "C to 1 Si (×2)", "bonds_to_the_slab_Å": {"C1–Si(s)": [1.93], "C4–Si(s)": [1.95]}, "own_bonds_Å": {"C1–H2": 1.1, "C1–H3": 1.1, "C1–C4": 1.57, "C4–H5": 1.1, "C4–C6": 1.53, "C6–H7": 1.1, "C6–H8": 1.1, "C6–H9": 1.1}, "bader_charge_e": -1.11, "bader_charges_e": {"C1": -0.63, "H2": 0.02, "H3": 0.02, "C4": -0.57, "H5": 0.01, "C6": 0.03, "H7": 0.0, "H8": -0.0, "H9": 0.0}, "work_function_eV": {"clean": 5.07, "with_it": 4.71}, "largest_move_of_a_slab_atom_Å": 0.24, "wavenumbers_cm-1": "57 130 166 253 273 351 462 595 695 824 936 1003 1018 1047 1145 1186 1258 1356 1377 1435 1443 2922 2928 2934 2978 2988 2996", "structure_Å": "C1 0.00 0.00 1.72; H2 0.96 -0.47 1.97; H3 -0.73 -0.31 2.49; C4 0.16 1.56 1.74; H5 -0.82 2.00 2.01; C6 1.21 2.00 2.77; H7 1.28 3.09 2.84; H8 2.21 1.62 2.49; H9 0.97 1.61 3.77; Si(s) -0.52 -0.70 -0.01; Si(s) 0.57 2.27 -0.03"}, "run_times": ["a search for a fragment's poses with the learned potential PET-MAD (105 atoms): 695 s on 16 vCPUs (Intel Xeon).", "relaxations with a learned potential, and not DFT (105 atoms): 22 s on one shared H100.", "rev-vdW-DF2 relaxation of a slab, 5 runs (96 to 105 atoms): 43 to 489 s each on 16 vCPUs (AMD EPYC, Intel Xeon).", "rev-vdW-DF2 single point on a slab, with a search for lower electronic states, 3 runs (96 to 105 atoms): 25 to 295 s each on 16 vCPUs (AMD EPYC).", "r²SCAN+rVV10 single point on a slab, with a search for lower electronic states, 2 runs (96 to 105 atoms): 137 to 143 s each on 16 vCPUs (AMD EPYC).", "optB88-vdW single point on a slab, with a search for lower electronic states, 2 runs (96 to 105 atoms): 42 to 151 s each on 16 vCPUs (AMD EPYC, Intel Xeon).", "RPBE single point on a slab, with a search for lower electronic states, 2 runs (96 to 105 atoms): 25 to 226 s each on 16 vCPUs (AMD EPYC, Intel Xeon).", "rev-vdW-DF2 force constants of an adsorbate by finite differences in the DFT code, 2 runs (105 atoms): 1,791 to 2,867 s each on 16 vCPUs (Intel Xeon)."]}